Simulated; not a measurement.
{"material": "amorphous Ge₄₂S₃₈Te₂₀", "nominal_atomic_percent": {"Ge": 42.0, "S": 38.0, "Te": 20.0}, "how_its_cells_were_made": "A learned potential (a NEP) cooled 6 melts of about 100 atoms (starting temperature 1200 K) at 0.7 K/ps, under 0.3 GPa, and another, PET-MAD, annealed them. VASP, in r²SCAN+rVV10 without spin, then relaxed each glass's atoms and volume at 0 K. The melts were cooled under a load, which was chosen to bring six trial glasses near their measured densities. So fast a quench leaves more disorder than a real glass has, and the composition may really crystallise or unmix.", "cell": "Number 1 of 6. One cell's values scatter about the glass's.", "atoms_in_the_cell": {"Ge": 42, "S": 38, "Te": 20}, "structure": {"method": "A learned potential's quench, last relaxed in r²SCAN+rVV10 by our DFT code.", "cubic_cell_side_angstrom": 14.191, "positions_angstrom": {"Ge": [[3.97, 7.13, 11.2], [4.64, 4.48, 2.43], [8.75, 0.28, 6.66], [5.44, 7.1, 0.23], [1.5, 4.7, 9.23], [13.71, 12.58, 3.64], [5.72, 13.43, 5.83], [3.45, 4.55, 6.52], [6.75, 6.42, 8.66], [0.59, 4.85, 4.44], [12.25, 8.29, 9.59], [9.05, 1.26, 1.01], [13.83, 6.96, 2.19], [6.39, 13.78, 10.38], [12.4, 8.35, 12.83], [3.65, 4.03, 13.53], [13.84, 13.92, 10.6], [9.02, 2.89, 8.87], [7.02, 10.45, 10.18], [5.13, 10.58, 4.05], [6.06, 2.39, 6.96], [9.81, 9.61, 8.04], [6.51, 13.87, 3.43], [2.48, 12.36, 3.29], [13.08, 9.74, 6.63], [0.87, 6.35, 7.52], [11.14, 3.66, 1.93], [11.68, 12.27, 0.28], [12.69, 0.24, 13.77], [2.54, 14.05, 13.23], [4.39, 12.76, 0.29], [7.73, 7.17, 3.22], [0.72, 1.35, 14.16], [12.04, 10.33, 1.72], [4.66, 11.17, 12.42], [10.28, 5.6, 9.67], [10.58, 8.33, 1.7], [10.61, 14.18, 3.51], [8.17, 12.08, 12.96], [7.38, 7.64, 6.45], [13.62, 3.69, 2.48], [0.88, 1.83, 10.88]], "S": [[1.36, 6.8, 3.61], [11.19, 2.04, 0.17], [0.2, 2.98, 12.69], [6.75, 10.12, 12.57], [8.41, 12.49, 10.63], [7.27, 13.07, 7.5], [10.68, 7.25, 13.98], [3.55, 3.98, 8.68], [8.17, 9.72, 6.46], [7.8, 2.02, 5.63], [12.1, 11.04, 3.85], [8.56, 9.04, 2.32], [0.13, 2.96, 9.13], [6.8, 2.69, 9.05], [12.76, 0.41, 3.7], [1.14, 12.3, 5.12], [8.72, 6.38, 5.05], [4.93, 2.8, 0.86], [4.46, 11.54, 5.97], [2.82, 6.67, 6.43], [5.58, 4.34, 5.93], [13.48, 5.44, 6.19], [13.85, 5.24, 0.8], [11.41, 8.11, 7.26], [4.45, 0.86, 6.86], [9.64, 13.06, 5.16], [3.25, 10.32, 2.84], [3.49, 5.97, 0.89], [9.79, 13.14, 1.61], [9.73, 4.64, 7.68], [2.13, 3.37, 5.17], [6.68, 11.62, 2.9], [0.76, 12.54, 1.8], [5.02, 11.8, 10.15], [9.8, 2.05, 3.27], [1.08, 2.22, 1.99], [10.13, 1.02, 8.23], [12.43, 5.98, 9.93]], "Te": [[11.47, 0.27, 11.45], [11.23, 10.8, 12.41], [3.9, 0.28, 2.83], [11.84, 11.59, 8.26], [5.81, 5.53, 12.15], [8.78, 7.8, 9.97], [14.18, 9.14, 0.76], [0.73, 12.31, 12.31], [1.64, 5.95, 11.47], [7.27, 5.24, 1.6], [3.41, 1.35, 11.27], [6.29, 0.0, 13.24], [11.69, 7.05, 3.66], [3.21, 8.97, 12.87], [9.71, 3.61, 11.24], [2.32, 12.22, 8.75], [0.63, 8.71, 8.64], [4.89, 8.34, 9.11], [5.48, 7.94, 4.42], [14.17, 13.38, 8.06]]}}, "density": {"method": "The volume that VASP's r²SCAN+rVV10 gave after the learned potential's quench.", "known_error": "It was about 4% under the measured density in 32 chalcogenide glasses and films.", "g_per_cm3": 3.96}, "thermal_conductivity": {"method": "Calculated by the harmonic theory of Allen and Feldman, in r²SCAN+rVV10 without spin, by our plane-wave PAW DFT code. That relaxed the cell's atoms again at its volume, to 0.003 eV/Å, and found its force constants by perturbation theory, at 300 eV and Γ. They were interpolated to 4×4×4 wavevectors, with the long-ranged forces of the Born charges. A mode's diffusivity sums its couplings to the others by the heat flux, and we gave that sum's delta function a Gaussian's standard deviation of 0.49 meV, which is four spacings of the lower half of the modes. The modes have Bose–Einstein statistics, and the structure is frozen at every temperature. Anharmonicity, the long free paths of sound waves, any electrons' heat and a film's interfaces are left out.", "known_error": "It usually reads low, and it failed its check on changes. For about 35 chalcogenide glasses and films at room temperature, it gave a median of about 0.75 of the measured value, and 0.6 to 1.15 for eight in ten. Most bulk selenides read about 0.7, as did Ge₂Sb₂Te₅, the best-measured film, while one laboratory's films and two Te-rich glasses mostly read high. It followed the changes among bulk Ge–Ga–Se glasses, but among like tellurides it did worse than assuming none. Other temperatures are unchecked, and many such glasses soften or crystallise below 600 K.", "at_300_k_w_per_m_k": 0.154, "along_x_y_and_z_at_300_k_w_per_m_k": [0.16, 0.161, 0.14], "by_temperature_w_per_m_k": {"100 K": 0.132, "150 K": 0.143, "200 K": 0.149, "250 K": 0.152, "300 K": 0.154, "400 K": 0.156, "500 K": 0.157, "600 K": 0.157}}, "dielectric_response": {"method": "Perturbation theory in r²SCAN+rVV10 by our DFT code, on one shifted k-point, with the ions' part from the harmonic modes at Γ. One soft mode can dominate that part in a cell.", "known_error": "These weren't checked against measurements, and defect levels in a quenched cell's gap can inflate them. In 99 chalcogenide cells the electronic constant was a median 6% above that of a method in VASP, and the static one 9%. In this cell, the program warned that the k-points may be too few for this response.", "electronic_dielectric_constant": 8.54, "static_dielectric_constant": 15.0, "mean_born_charges_e": {"Ge": 2.12, "S": -1.8, "Te": -1.03}}, "run_times": ["r²SCAN+rVV10 relaxation, perturbation theory with a field and Allen–Feldman sums in our DFT code (100 atoms): 831 s on 16 vCPUs (AMD EPYC)."]}